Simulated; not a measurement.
{"formula": "Ca2In", "space_group": "Pnma", "property": "optical response and colour of a metal", "method": {"name": "r²SCAN", "program": "dft", "known_error": "In our tests on 21 metals, its reflectance near 633 nm missed the measured one by 4 percentage points in the median, but by 19 to 28 in copper, TiN and AuAl₂, and in an earlier test by 38 in VN."}, "notes": ["The spectrum is that of independent particles, without local fields or spin–orbit coupling. The free electrons' damping isn't calculated, but taken as 0.1 eV. The transitions between bands are smeared by 0.1 eV, and their lifetimes, which would smooth peaks and dips, are left out.", "A reflectance is a flat surface's at normal incidence, and the colour is that of its mirror reflection in daylight. They and ε are means over polarisations. The film is free-standing and has that mean ε, and the sunlight is AM1.5G. The sphere is far smaller than the wavelength, and a value for a range is a mean over photon energy. The dip is the lowest clear local minimum from 390 to 750 nm, and its place is only rough.", "The lowest plasmon is taken as the first energy at which ε₁ rises through zero with an ε₂ under 2, or under 5 if that zero is sharp. The strongest peak of energy loss can lie far higher. Over 8 eV ε₁ often grazes zero, so the plasmon can be many eV wide, and another zero could have counted. Its energy hasn't been tested against measurement."], "caution": "The crystal's structure or ground state is in some doubt; see the notes after the results.", "structure": {"cell": {"a": 7.24, "b": 5.366, "c": 9.914}, "sites": [["Ca", "4c", 0.0332, 0.25, 0.2008], ["Ca", "4c", 0.1734, 0.25, 0.5663], ["In", "4c", 0.2259, 0.25, 0.8888]], "relaxed_in": "r²SCAN", "starting_structure": "a measured one from the Crystallography Open Database"}, "values": {"unscreened_plasma_energy_of_free_electrons_eV": 1.99, "least_unscreened_plasma_energy_over_polarisations_eV": 1.66, "polarisation_of_plasmon_and_onset": "along a", "lowest_plasmon_eV": 10.73, "interband_onset_eV": null, "reflectance_percent": {"450 nm": 58, "550 nm": 60, "633 nm": 57, "650 nm": 58}, "permittivity_at_633_nm": {"ε1": -5.3, "ε2": 15}, "dip_in_reflectance": {"wavelength_nm": 610, "reflectance_percent": 56}, "interband_ε2": {"0.5 eV": 43, "0.75 eV": 34, "1 eV": 27, "1.25 eV": 24, "1.5 eV": 25, "2 eV": 14, "3 eV": 5.4, "5 eV": 3.6}, "plasmonic_quality_−ε1/ε2_at_633_nm": 0.37, "colour_CIELAB": {"L*": 81, "a*": -3, "b*": 2, "C*": 4}, "sunlight_absorbed_by_an_opaque_piece_percent": 42, "daylight_through_a_10_nm_film_percent": 32, "width_of_hyperbolic_range_eV": 0.0, "absorption_of_a_small_sphere_in_water_um2_per_um3": {"400 to 700 nm": 30, "700 to 1350 nm": 6.0}, "mean_interband_ε2_from_800_to_2500_nm": 30}, "ground_state": {"method": "r²SCAN", "program": "dft", "energy_above_hull_meV_per_atom": 0, "magnetic_order": "none"}, "notes_on_the_results": {"notes": ["The free electrons' plasma energy is 1.99 eV (2.2 along a, 2.0 along b and 1.7 along c). The plasmon is given for light polarised along a, where the crystal conducts best. That polarisation's ε₁ first rises through zero at 0.79 eV, but with an ε₂ of 33 that is too damped to count as a plasmon. The lowest zero that is sharp, or has little loss, is the plasmon at 10.73 eV.", "Up to 8 eV, the mean ε₂ of the transitions between bands has a local peak of 4.8 at 5.5 eV. For light polarised along a, the ε₂ of the transitions between bands is already over 1 at 0.3 eV, the lowest energy that is looked at, so no onset is given. A clear window, in which it stays under 1 just above the plasmon, is looked for only where the plasmon lies under 5 eV.", "At 633 nm, by axis, ε is −4.3 + 15i along a, −1.0 + 14i along b and −11 + 15i along c. Depending on the polarisation, it reflects 55% along a, 50% along b and 66% along c, a contrast of 17 points by the unrounded values.", "Between 0.5 and 5 eV, a small sphere of it in water absorbs with its most prominent peak at 4.76 eV, where its cross-section for each volume is 99 μm² per μm³ and ε is −1.6 + 2.9i for the polarisation that absorbs most. The sphere's plasmon needs ε₁ near −3.5 and a small ε₂.", "From 0.45 eV to 1.47 eV, ε₁ is negative for one polarisation and positive for another, and that is the widest of several such stretches. But to count as hyperbolic it has to be larger in size than ε₂ in both, and no such range is 0.05 eV wide. Within that stretch it comes nearest at 0.80 eV, where ε is 0.29 + 33i along a, 5.9 + 31i along b and −6.1 + 35i along c.", "The remaining notes are on the crystal's structure and ground state.", "Learned potentials relaxed some other structures of this formula and put them higher, and DFT didn't calculate them, so one may still be lower."]}, "run_times": {"this_property": ["r²SCAN single point with independent-particle optics (12 atoms, 160 k-points, 143 empty bands): 21 min on 16 vCPUs (AMD EPYC)."]}}